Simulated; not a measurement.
{"step": "MoO2(acac)2* + O* → MoO2(CH3C(O)CC(CH3)O)(acac)* + OH*", "covered_by": "O*, 16 in the cell, or 9.1 a nm²", "abbreviations": {"acac": "acetylacetonate, C5H7O2"}, "face": "Mo(110)", "about": "Part of a network of reactions for the thermal atomic layer deposition of Mo on itself. The slab was cut from the crystal at rev-vdW-DF2's lattice (a = 3.149 Å), and is 6.7 Å thick, with its lowest 50% of atoms held. In rev-vdW-DF2's tests of this slab with Cl, CO and an adatom, a finer k-mesh than the energies' moved an energy of adsorption by up to 0.03 eV (1.5%), a wider cell (where the site was the same) by 0.02 eV (0.8%), and more held layers by 0.02 eV (0.9%), where the percentages are of those energies' mean size. ", "method": "Plane-wave PAW DFT in our DFT code. rev-vdW-DF2 made the structures and vibrations, from starts that learned potentials proposed, and r²SCAN+rVV10, optB88-vdW and RPBE are single points on those structures. optB88-vdW is close kin to rev-vdW-DF2, so their agreement shows little. RPBE has no dispersion, so it binds large fragments too weakly, to the slab and to each other. A star marks what is adsorbed. Energies are electronic, with no zero-point energy unless they say so. PET-MAD ran with D3 dispersion. The slab is Mo100, with its lowest 50 atoms held, in a cell of 1.75 nm² by 25 Å, with a dipole correction. Its k-mesh is 2×2 shifted for structures and 3×3 for energies, which are extrapolated from a Gaussian smearing of 0.2 eV. Each energy had a search for lower electronic states. rev-vdW-DF2's also tested for a magnet, and the other methods have spin only where it found one. In a bond or a structure the slab's atoms are marked (s) and the layer's (l), and z is from the slab's highest atom under the layer alone. Atoms count as bonded within 1.22 times the sum of their covalent radii plus 0.1 Å, and hollows of different stacking aren't told apart. Wavenumbers are with the slab held still, so by the reduced mass the stretch of a bond to one of its atoms is too low, by up to about half where that atom is much the lighter. The layer is held still too, so the stretch of a heavy atom's bond to one of its light atoms can be several times too low. The layer's copies are spectators, and whatever the equation names is added to them. Every structure has that same count, which stay whole on the slab but are arranged anew, and its energy is taken against the layer alone, as its own search arranged it, which needn't be the lowest way. What is added can squeeze the spectators into the rest of a small cell, which can cost more than on a wide face at this coverage. Only a metal atom that is added, bare or in a complex, may bond to spectators, and not if one of its ligands is their like. Any other bond to one counts as another species, and so as another step. Whether such a layer would form, or last at a process's temperature, isn't tested here. Each reactant and product is at its lowest found, in a cell of its own with the whole layer. But MoO2(acac)2* was sought by landing the free molecule, so a lower form may lie behind a barrier. A path may pass through such a form, and the values still count from the given one.", "the_layer_alone_in_rev-vdW-DF2": {"copies_by_their_bonds": {"O to 3 Mo": 15, "O to 4 Mo": 1}}, "search": "The learned potential PET-MAD began 18 scans and 40 guesses with the bonds half made, tried tops in 64 further arrangements of the spectators, and refined the lowest. DFT tried 3 of its lowest paths, and a lower one may exist. Moves between sites, of the spectators too, are taken to be faster than the step.", "known_errors": ["Against 15 barriers of small molecules on Ru, Rh, Ir and NiAl, derived from measurements (three are those of functionals that match molecular beams, one of them RPBE), the mean absolute error was 0.41 eV (46% of the mean size) in rev-vdW-DF2, 0.50 (55%) in r²SCAN+rVV10, 0.35 (39%) in optB88-vdW and 0.16 (18%) in RPBE. On average rev-vdW-DF2 put the 7 from the gas 0.56 eV (77%) too low, the 5 splittings on the surface 0.29 eV (31%) too low and the 3 recombinations 0.28 eV (22%) too high. In rev-vdW-DF2, 29 differences between them of over 0.2 eV (0.87 on average) were 58% off, and 86% had the right sign. So rev-vdW-DF2 missed our pass mark (0.2 eV and 25%, with differences under 50% off and 85% right in sign). RPBE met it. Trends between faces are barely tested. No measured case had a halogen, a precursor or a large ligand, or was on Mo or a silicide.", "In all 26 whole reactions that were checked against tabulated enthalpies (of metal halides, carbonyls and RuO₄), all four methods put the way from the gaseous precursor to the film too far uphill, by a mean 1.6 to 1.9 eV a molecule (47% to 57% of the mean size). Their spread doesn't show this error, and how it's shared among the steps is unknown.", "That check is of clean faces. Among spectators only two values were checked, water's binding among O on Ru and CO's barrier to burning among O on Rh (with 0.44 of a layer, against the measured 0.5), and the mean absolute error was 0.18 eV (20% of the mean size) in rev-vdW-DF2, 0.33 (37%) in r²SCAN+rVV10, 0.18 (21%) in optB88-vdW and 0.27 (30%) in RPBE. These are too few for a pass.", "A lower arrangement may exist. A fragment that is no step's reactant has seldom had such a start.", "Of 161 random states and tops on covered faces, a search twice as long from another seed found one lower by over 0.1 eV for 29 (18%), by 1.12 eV at most, and only a higher one for 25. It found one for 1 of the 2 that had none.", "In 14 random cases with no spin in the narrower cells, VASP's r²SCAN+rVV10 gave the saddles' heights over their two ends within 0.008 eV of this program's on average (1.0% of their mean size), and 0.04 eV at worst."], "outcome": "The top is a saddle that was converged on DFT's forces, with a negative curvature along its mode. DFT relaxations from its two sides gave the structures before and after it. Those could stop at 0.05 eV/Å, so either may be a shelf and no true minimum.", "top_above_the_reactants_eV": {"covered": {"rev-vdW-DF2": 1.57, "r²SCAN+rVV10": 1.7, "optB88-vdW": 1.66, "RPBE": 1.79, "range": "0.22 eV, 13% of their mean size (0.13 eV without RPBE)"}, "clean": {"r²SCAN+rVV10": 1.21, "optB88-vdW": 1.19, "RPBE": 1.25}}, "rise_of_the_top_from_the_clean_face_eV": {"rev-vdW-DF2": 1.86, "r²SCAN+rVV10": 1.91, "optB88-vdW": 1.91, "RPBE": 2.51, "range": "0.65 eV, 32% of their mean size (0.05 eV without RPBE)", "signs": "agree"}, "rates": {"about": "By transition-state theory, at kT/h over the highest in free energy of the top and the two sides, with no tunnelling, diffusion or count of equivalent paths. Where two fragments meet, a constant is per site, and is to be multiplied by both coverages. The adsorbate's atoms vibrate harmonically on a rigid slab, with imaginary modes and those under 50 cm⁻¹ raised to that, which understates the entropy of what is loosely bound. They leave out the layer's own vibrations and the entropy of its arrangements. The products apart have no energy here, so no rise to them is counted.", "°C": [200, 300, 400], "forward": {"rev-vdW-DF2_zero_point_change_to_the_top_eV": -0.16, "rev-vdW-DF2_prefactor_over_the_top_at_300_°C_per_s": "4.7e+12", "log10_rate_constant_per_s": {"rev-vdW-DF2": [-2.4, 0.3, 2.2], "r²SCAN+rVV10": [-3.7, -0.8, 1.2], "optB88-vdW": [-3.4, -0.5, 1.5], "RPBE": [-4.7, -1.6, 0.6], "range": [2.3, 1.9, 1.6], "range_without_RPBE": [1.3, 1.1, 1.0]}}}, "in_rev-vdW-DF2": {"apart": {"MoO2(acac)2*": "Mo to 4 Mo; C to 3 Mo; C to 2 Mo; O to 1 Mo; O to 3 Mo (×2)", "O*": "O to 3 Mo"}, "along_the_path": {"before": {"eV_against_the_top_on_the_structures_mesh": -1.03, "parting_C8–H9_Å": 1.1, "forming_H9–O32_Å": 2.07, "bonded": "Mo to 4 Mo; C to 2 Mo (×2); O to 1 Mo; O to 3 Mo (×3)"}, "top": {"eV_against_the_top_on_the_structures_mesh": 0.0, "parting_C8–H9_Å": 1.59, "forming_H9–O32_Å": 1.19, "bonded": "Mo to 4 Mo; C to 3 Mo; H to 1 Mo; C to 1 Mo; O to 1 Mo; O to 3 Mo (×3)"}, "after": {"eV_against_the_top_on_the_structures_mesh": -0.63, "parting_C8–H9_Å": 3.22, "forming_H9–O32_Å": 0.98, "bonded": "Mo to 4 Mo; C to 3 Mo; C to 1 Mo; O to 1 Mo; O to 3 Mo (×3)"}}, "at_the_top": {"bonds_to_the_slab_Å": {"Mo1–Mo(s)": [2.6, 2.92, 3.02, 3.23], "C8–Mo(s)": [2.37, 2.38, 2.39], "H9–Mo(s)": [2.08], "C10–Mo(s)": [2.17], "O15–Mo(s)": [2.03], "O30–Mo(s)": [2.04, 2.08, 2.2], "O31–Mo(s)": [2.08, 2.09, 2.13], "O32–Mo(s)": [2.11, 2.14, 2.14]}, "own_bonds_Å": {"C2–C6": 1.5, "Mo1–O7": 2.07, "C6–O7": 1.3, "C6–C8": 1.45, "C8–C10": 1.56, "C10–C11": 1.51, "Mo1–O15": 2.09, "C10–O15": 1.41, "C16–C20": 1.5, "Mo1–O21": 2.03, "C20–O21": 1.3, "C20–C22": 1.4, "C22–C24": 1.4, "C24–C25": 1.5, "Mo1–O29": 2.06, "C24–O29": 1.29, "Mo1–O30": 2.18, "Mo1–O31": 2.08, "H9–O32": 1.19}, "bader_charge_e": -2.99, "bader_charges_e": {"Mo1": 1.78, "C2": 0.01, "C6": 0.7, "O7": -1.09, "C8": -0.64, "C10": 0.26, "C11": 0.04, "O15": -1.05, "C16": 0.02, "C20": 0.72, "O21": -1.1, "C22": -0.02, "C24": 0.72, "C25": 0.01, "O29": -1.1, "O30": -1.08, "O31": -1.08, "O32": -1.08}, "work_function_eV": {"the_layer_alone": 5.62, "with_it": 4.79}, "wavenumbers_cm-1": "1357i 47 60 74 89 93 101 107 122 140 155 167 171 189 198 203 218 230 251 255 281 293 300 314 326 370 373 395 413 423 426 432 451 459 465 486 493 504 527 531 534 571 587 592 636 640 672 741 784 839 899 933 935 978 990 1000 1008 1010 1017 1024 1051 1084 1115 1173 1241 1274 1302 1338 1342 1344 1345 1352 1401 1408 1410 1416 1417 1425 1427 1429 1433 1508 1524 2928 2929 2939 2944 2984 2996 3009 3011 3035 3052 3057 3059 3119", "to_the_nearest_spectators_Å": ["H26–O(l) 2.44", "C10–O(l) 2.73", "O30–O(l) 2.74"]}}, "notes": ["Some of the clean face's values are from a cell of another width."], "doubts": ["Some of these results are doubtful; see the notes after them."], "notes_on_the_results": {"doubts": ["In rev-vdW-DF2 1 of 4 starts of MoO2(acac)2* on the clean face didn't stay as they were. The lowest of those became MoO(acac)2* + O*, 0.04 eV below the given state, which may be short-lived."]}, "run_times": ["a search for a fragment's layers with the learned potential PET-MAD (137 atoms): 3,365 s on 16 vCPUs (AMD EPYC).", "anneals by molecular dynamics, and relaxations with a learned potential, and not DFT (116 atoms): 121 s on one shared H100.", "relaxations with a learned potential, and not DFT (116 atoms): 2 s on one shared H100.", "rev-vdW-DF2 relaxation of a slab in our DFT code, 4 runs (116 atoms): 97 to 156 s each on 16 vCPUs (AMD EPYC).", "rev-vdW-DF2 single point on a slab in our DFT code, with a search for lower electronic states, 3 runs (116 atoms): 46 to 705 s each on 16 vCPUs (AMD EPYC).", "a search for a fragment's poses with the learned potential PET-MAD (131 atoms): 2,301 s on 16 vCPUs (AMD EPYC).", "a search for a step's saddles with the learned potential PET-MAD, 2 runs (132 to 148 atoms): 2,033 to 4,310 s each on 16 vCPUs (AMD EPYC, Intel Xeon).", "a search for a fragment's poses among spectators with the learned potential PET-MAD (147 atoms): 2,351 s on 16 vCPUs (Intel Xeon).", "rev-vdW-DF2 search for a saddle and its ends in our DFT code, with the learned potential PET-MAD choosing the steps (148 atoms): 3,956 s on 16 vCPUs (Intel Xeon).", "r²SCAN+rVV10 single point on a slab in our DFT code, with a search for lower electronic states, 2 runs (116 to 148 atoms): 394 to 399 s each on 16 vCPUs (AMD EPYC).", "optB88-vdW single point on a slab in our DFT code, with a search for lower electronic states, 2 runs (116 to 148 atoms): 96 to 128 s each on 16 vCPUs (AMD EPYC).", "RPBE single point on a slab in our DFT code, with a search for lower electronic states, 2 runs (116 to 148 atoms): 96 to 323 s each on 16 vCPUs (AMD EPYC, Intel Xeon).", "a run of our DFT code that needed more memory (148 atoms): 722 s on 16 vCPUs (Intel Xeon).", "rev-vdW-DF2 single point on a slab in our DFT code, with a search for lower electronic states (148 atoms): 696 s on 32 vCPUs (Intel Xeon).", "rev-vdW-DF2 force constants of an adsorbate by finite differences in our DFT code, 6 runs (148 atoms): 1,154 to 4,358 s each on 16 vCPUs (AMD EPYC, Intel Xeon)."]}